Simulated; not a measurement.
{"series": "Ions by the loss of Et from MEtCl2, in the gas", "what_changes": "the central atom, M", "about": "These values are gathered from the members' own records, and the series may have further members that aren't given here. A pair of members is compared in the methods that have both. The methods disagree on it if two put it in opposite orders, each by more than any stated margin, and it's otherwise too close to tell if one is within that margin. Signs are counted likewise. A percentage is null where the mean size is within the margin. Agreement between methods doesn't show that they're right.", "quantities": [{"quantity": "the threshold at 0 K of dissociative attachment, with the electron on what is lost, in eV", "methods_and_checks": ["A threshold is the least energy that an electron has to bring for the parts at rest, with no barrier or resonance calculated, and a negative one means that the step gives out energy. Single points in PySCF, in a triple-zeta basis with diffuse functions (quadruple zeta for CCSD(T)), on ωB97X-D3(BJ) structures, with a shared spin–orbit shift and, unless the value is vertical, zero-point energy. A member may never have been made. Each ion has the lowest form that any start reached. Other isomers weren't searched for, and may lie lower. Thresholds of attachment aren't checked against measurements."], "members": [{"member": "e⁻ + ScEtCl2 → ScCl2 + C2H5⁻", "note": "ScEtCl2 has 1 further Sc–C contact at a bonding distance (2.51 Å) and 1 further Sc–H contact at a bonding distance (2.12 Å). ωB97M-V is 0.37 eV from CCSD(T) for this value, so the main value is unsure.", "ωB97M-V": 3.1, "PBE0-D3(BJ)": 3.28, "r²SCAN-D4": 3.26, "B2GP-PLYP-D3(BJ)": 3.35, "CCSD(T)": 3.46}, {"member": "e⁻ + YEtCl2 → YCl2 + C2H5⁻", "note": "YEtCl2 has 1 further Y–C contact at a bonding distance (2.68 Å) and 1 further Y–H contact at a bonding distance (2.26 Å).", "ωB97M-V": 3.1, "PBE0-D3(BJ)": 3.1, "r²SCAN-D4": 3.07, "B2GP-PLYP-D3(BJ)": 3.05, "CCSD(T)": 3.04}, {"member": "e⁻ + LaEtCl2 → LaCl2 + C2H5⁻", "note": "LaEtCl2 has 1 further La–C contact at a bonding distance (2.87 Å) and 1 further La–H contact at a bonding distance (2.43 Å).", "ωB97M-V": 3.05, "PBE0-D3(BJ)": 3.03, "r²SCAN-D4": 2.94, "B2GP-PLYP-D3(BJ)": 2.99, "CCSD(T)": 2.96}, {"member": "e⁻ + TiEtCl2 → TiCl2 + C2H5⁻", "note": "TiEtCl2 has 1 further Ti–C contact at a bonding distance (2.44 Å) and 1 further Ti–H contact at a bonding distance (2.06 Å).", "ωB97M-V": 2.55, "PBE0-D3(BJ)": 2.71, "r²SCAN-D4": 2.82, "B2GP-PLYP-D3(BJ)": 2.66, "CCSD(T)": 2.73}, {"member": "e⁻ + ZrEtCl2 → ZrCl2 + C2H5⁻", "note": "ZrEtCl2 has 1 further Zr–C contact at a bonding distance (2.58 Å) and 1 further Zr–H contact at a bonding distance (2.15 Å).", "ωB97M-V": 3.25, "PBE0-D3(BJ)": 3.33, "r²SCAN-D4": 3.29, "B2GP-PLYP-D3(BJ)": 3.32, "CCSD(T)": 3.26}, {"member": "e⁻ + HfEtCl2 → HfCl2 + C2H5⁻", "note": "In the reference determinant of CCSD(T), HfCl2 is a mixture of spins (⟨S²⟩ is 0.51, against 0.00 for a pure singlet), which makes CCSD(T) and B2GP-PLYP-D3(BJ) less sure.", "ωB97M-V": 3.03, "PBE0-D3(BJ)": 3.33, "r²SCAN-D4": 3.38, "B2GP-PLYP-D3(BJ)": 3.25, "CCSD(T)": 3.05}, {"member": "e⁻ + TaEtCl2 → TaCl2 + C2H5⁻", "note": "The methods disagree on the spin of TaCl2: the doublet is lower in ωB97M-V, by up to 0.03 eV. The relaxed TaCl2 is taken as the quartet in every method. The singlet of TaEtCl2 lies too close to its triplet to be sure of its spin.", "ωB97M-V": 3.16, "PBE0-D3(BJ)": 3.21, "r²SCAN-D4": 3.18, "B2GP-PLYP-D3(BJ)": 3.22, "CCSD(T)": 3.04}, {"member": "e⁻ + BEtCl2 → BCl2 + C2H5⁻", "ωB97M-V": 4.71, "PBE0-D3(BJ)": 4.63, "r²SCAN-D4": 4.44, "B2GP-PLYP-D3(BJ)": 4.65, "CCSD(T)": 4.6}, {"member": "e⁻ + AlEtCl2 → AlCl2 + C2H5⁻", "ωB97M-V": 3.66, "PBE0-D3(BJ)": 3.56, "r²SCAN-D4": 3.46, "B2GP-PLYP-D3(BJ)": 3.61, "CCSD(T)": 3.58}, {"member": "e⁻ + GaEtCl2 → GaCl2 + C2H5⁻", "ωB97M-V": 3.27, "PBE0-D3(BJ)": 3.3, "r²SCAN-D4": 3.21, "B2GP-PLYP-D3(BJ)": 3.35, "CCSD(T)": 3.33}, {"member": "e⁻ + InEtCl2 → InCl2 + C2H5⁻", "ωB97M-V": 2.75, "PBE0-D3(BJ)": 2.75, "r²SCAN-D4": 2.64, "B2GP-PLYP-D3(BJ)": 2.79, "CCSD(T)": 2.76}, {"member": "e⁻ + SiEtCl2 → SiCl2 + C2H5⁻", "ωB97M-V": 2.0, "PBE0-D3(BJ)": 2.39, "r²SCAN-D4": 2.39, "B2GP-PLYP-D3(BJ)": 2.25, "CCSD(T)": 2.1}, {"member": "e⁻ + GeEtCl2 → GeCl2 + C2H5⁻", "ωB97M-V": 1.36, "PBE0-D3(BJ)": 1.59, "r²SCAN-D4": 1.56, "B2GP-PLYP-D3(BJ)": 1.51, "CCSD(T)": 1.41}, {"member": "e⁻ + SnEtCl2 → SnCl2 + C2H5⁻", "ωB97M-V": 1.11, "PBE0-D3(BJ)": 1.27, "r²SCAN-D4": 1.25, "B2GP-PLYP-D3(BJ)": 1.15, "CCSD(T)": 1.08}, {"member": "e⁻ + SbEtCl2 → SbCl2 + C2H5⁻", "ωB97M-V": 2.64, "PBE0-D3(BJ)": 2.72, "r²SCAN-D4": 2.6, "B2GP-PLYP-D3(BJ)": 2.71, "CCSD(T)": 2.65}], "agreement": {"margin": 0.05, "all methods": {"on_each_member's_sign": {"agree": 15, "disagree": 0}, "on_each_pair's_order": {"agree": 87, "disagree": 11, "too_close_to_tell": 7}}, "PBE0-D3(BJ) against ωB97M-V": {"on_each_member's_sign": {"agree": 15, "disagree": 0}, "on_each_pair's_order": {"agree": 89, "disagree": 3, "too_close_to_tell": 13}, "mean_difference": 0.0973, "mean_absolute_difference_as_percent_of_the_mean_size": 4.4, "mean_absolute_difference_in_changes_between_members_as_percent_of_their_mean_size": 16.7}, "r²SCAN-D4 against ωB97M-V": {"on_each_member's_sign": {"agree": 15, "disagree": 0}, "on_each_pair's_order": {"agree": 88, "disagree": 8, "too_close_to_tell": 9}, "mean_difference": 0.05, "mean_absolute_difference_as_percent_of_the_mean_size": 5.6, "mean_absolute_difference_in_changes_between_members_as_percent_of_their_mean_size": 24.1}, "B2GP-PLYP-D3(BJ) against ωB97M-V": {"on_each_member's_sign": {"agree": 15, "disagree": 0}, "on_each_pair's_order": {"agree": 94, "disagree": 2, "too_close_to_tell": 9}, "mean_difference": 0.0747, "mean_absolute_difference_as_percent_of_the_mean_size": 3.6, "mean_absolute_difference_in_changes_between_members_as_percent_of_their_mean_size": 12.8}, "CCSD(T) against ωB97M-V": {"on_each_member's_sign": {"agree": 15, "disagree": 0}, "on_each_pair's_order": {"agree": 92, "disagree": 4, "too_close_to_tell": 9}, "mean_difference": 0.0207, "mean_absolute_difference_as_percent_of_the_mean_size": 3.0, "mean_absolute_difference_in_changes_between_members_as_percent_of_their_mean_size": 13.9}}}, {"quantity": "the threshold at 0 K of dissociative ionisation, in eV", "methods_and_checks": ["A threshold is the least energy that an electron has to bring for the parts at rest, with no barrier or resonance calculated, and a negative one means that the step gives out energy. Single points in PySCF, in a triple-zeta basis with diffuse functions (quadruple zeta for CCSD(T)), on ωB97X-D3(BJ) structures, with a shared spin–orbit shift and, unless the value is vertical, zero-point energy. A member may never have been made. Each ion has the lowest form that any start reached. Other isomers weren't searched for, and may lie lower. The check that follows covers only the members that are marked as within it. On 16 measured thresholds of dissociative ionisation (of halomethanes, three hydrides and three carbonyls), ωB97M-V is off by a mean of 0.25 eV (2.1%), which passes the limit of 3% that was set beforehand, as do its trends."], "members": [{"member": "e⁻ + ScEtCl2 → ScCl2⁺ + C2H5 + 2 e⁻", "note": "ScEtCl2 has 1 further Sc–C contact at a bonding distance (2.51 Å) and 1 further Sc–H contact at a bonding distance (2.12 Å).", "ωB97M-V": 10.02, "PBE0-D3(BJ)": 9.91, "r²SCAN-D4": 9.75, "B2GP-PLYP-D3(BJ)": 10.02, "CCSD(T)": 10.16}, {"member": "e⁻ + YEtCl2 → YCl2⁺ + C2H5 + 2 e⁻", "note": "YEtCl2 has 1 further Y–C contact at a bonding distance (2.68 Å) and 1 further Y–H contact at a bonding distance (2.26 Å).", "ωB97M-V": 9.41, "PBE0-D3(BJ)": 9.28, "r²SCAN-D4": 9.15, "B2GP-PLYP-D3(BJ)": 9.34, "CCSD(T)": 9.46}, {"member": "e⁻ + LaEtCl2 → LaCl2⁺ + C2H5 + 2 e⁻", "note": "LaEtCl2 has 1 further La–C contact at a bonding distance (2.87 Å) and 1 further La–H contact at a bonding distance (2.43 Å).", "ωB97M-V": 8.67, "PBE0-D3(BJ)": 8.57, "r²SCAN-D4": 8.43, "B2GP-PLYP-D3(BJ)": 8.61, "CCSD(T)": 8.67}, {"member": "e⁻ + ZrEtCl2 → ZrCl2⁺ + C2H5 + 2 e⁻", "note": "ZrEtCl2 has 1 further Zr–C contact at a bonding distance (2.58 Å) and 1 further Zr–H contact at a bonding distance (2.15 Å).", "ωB97M-V": 10.2, "PBE0-D3(BJ)": 10.16, "r²SCAN-D4": 10.05, "B2GP-PLYP-D3(BJ)": 10.22, "CCSD(T)": 10.29}, {"member": "e⁻ + HfEtCl2 → HfCl2⁺ + C2H5 + 2 e⁻", "ωB97M-V": 10.45, "PBE0-D3(BJ)": 10.34, "r²SCAN-D4": 10.28, "B2GP-PLYP-D3(BJ)": 10.37, "CCSD(T)": 10.44}, {"member": "e⁻ + TaEtCl2 → TaCl2⁺ + C2H5 + 2 e⁻", "note": "The singlet of TaEtCl2 lies too close to its triplet to be sure of its spin.", "ωB97M-V": 10.64, "PBE0-D3(BJ)": 10.57, "r²SCAN-D4": 10.44, "B2GP-PLYP-D3(BJ)": 10.59, "CCSD(T)": 10.64}, {"member": "e⁻ + BEtCl2 → BCl2⁺ + C2H5 + 2 e⁻", "ωB97M-V": 11.67, "PBE0-D3(BJ)": 11.68, "r²SCAN-D4": 11.48, "B2GP-PLYP-D3(BJ)": 11.61, "CCSD(T)": 11.72}, {"member": "e⁻ + AlEtCl2 → AlCl2⁺ + C2H5 + 2 e⁻", "ωB97M-V": 11.15, "PBE0-D3(BJ)": 11.11, "r²SCAN-D4": 10.98, "B2GP-PLYP-D3(BJ)": 11.09, "CCSD(T)": 11.18}, {"member": "e⁻ + GaEtCl2 → GaCl2⁺ + C2H5 + 2 e⁻", "ωB97M-V": 11.15, "PBE0-D3(BJ)": 11.09, "r²SCAN-D4": 11.04, "B2GP-PLYP-D3(BJ)": 11.12, "CCSD(T)": 11.23}, {"member": "e⁻ + InEtCl2 → InCl2⁺ + C2H5 + 2 e⁻", "ωB97M-V": 10.6, "PBE0-D3(BJ)": 10.51, "r²SCAN-D4": 10.44, "B2GP-PLYP-D3(BJ)": 10.59, "CCSD(T)": 10.66}, {"member": "e⁻ + SiEtCl2 → SiCl2⁺ + C2H5 + 2 e⁻", "ωB97M-V": 11.38, "PBE0-D3(BJ)": 11.46, "r²SCAN-D4": 11.28, "B2GP-PLYP-D3(BJ)": 11.41, "CCSD(T)": 11.5}, {"member": "e⁻ + GeEtCl2 → GeCl2⁺ + C2H5 + 2 e⁻", "ωB97M-V": 11.24, "PBE0-D3(BJ)": 11.22, "r²SCAN-D4": 11.12, "B2GP-PLYP-D3(BJ)": 11.26, "CCSD(T)": 11.34}, {"member": "e⁻ + SnEtCl2 → SnCl2⁺ + C2H5 + 2 e⁻", "ωB97M-V": 10.81, "PBE0-D3(BJ)": 10.73, "r²SCAN-D4": 10.63, "B2GP-PLYP-D3(BJ)": 10.78, "CCSD(T)": 10.86}, {"member": "e⁻ + SbEtCl2 → SbCl2⁺ + C2H5 + 2 e⁻", "ωB97M-V": 10.73, "PBE0-D3(BJ)": 10.66, "r²SCAN-D4": 10.5, "B2GP-PLYP-D3(BJ)": 10.65, "CCSD(T)": 10.7}], "agreement": {"margin": 0.05, "all methods": {"on_each_member's_sign": {"agree": 14, "disagree": 0}, "on_each_pair's_order": {"agree": 88, "disagree": 0, "too_close_to_tell": 3}}, "PBE0-D3(BJ) against ωB97M-V": {"on_each_member's_sign": {"agree": 14, "disagree": 0}, "on_each_pair's_order": {"agree": 89, "disagree": 0, "too_close_to_tell": 2}, "mean_difference": -0.0593, "mean_absolute_difference_as_percent_of_the_mean_size": 0.7, "mean_absolute_difference_in_changes_between_members_as_percent_of_their_mean_size": 6.8}, "r²SCAN-D4 against ωB97M-V": {"on_each_member's_sign": {"agree": 14, "disagree": 0}, "on_each_pair's_order": {"agree": 89, "disagree": 0, "too_close_to_tell": 2}, "mean_difference": -0.182, "mean_absolute_difference_as_percent_of_the_mean_size": 1.7, "mean_absolute_difference_in_changes_between_members_as_percent_of_their_mean_size": 7.0}, "B2GP-PLYP-D3(BJ) against ωB97M-V": {"on_each_member's_sign": {"agree": 14, "disagree": 0}, "on_each_pair's_order": {"agree": 89, "disagree": 0, "too_close_to_tell": 2}, "mean_difference": -0.0329, "mean_absolute_difference_as_percent_of_the_mean_size": 0.4, "mean_absolute_difference_in_changes_between_members_as_percent_of_their_mean_size": 5.0}, "CCSD(T) against ωB97M-V": {"on_each_member's_sign": {"agree": 14, "disagree": 0}, "on_each_pair's_order": {"agree": 88, "disagree": 0, "too_close_to_tell": 3}, "mean_difference": 0.0521, "mean_absolute_difference_as_percent_of_the_mean_size": 0.5, "mean_absolute_difference_in_changes_between_members_as_percent_of_their_mean_size": 6.6}}}, {"quantity": "the threshold at 0 K of dissociative attachment, with the electron on what remains, in eV", "methods_and_checks": ["A threshold is the least energy that an electron has to bring for the parts at rest, with no barrier or resonance calculated, and a negative one means that the step gives out energy. Single points in PySCF, in a triple-zeta basis with diffuse functions (quadruple zeta for CCSD(T)), on ωB97X-D3(BJ) structures, with a shared spin–orbit shift and, unless the value is vertical, zero-point energy. A member may never have been made. Each ion has the lowest form that any start reached. Other isomers weren't searched for, and may lie lower. Thresholds of attachment aren't checked against measurements."], "members": [{"member": "e⁻ + ScEtCl2 → ScCl2⁻ + C2H5", "note": "ScEtCl2 has 1 further Sc–C contact at a bonding distance (2.51 Å) and 1 further Sc–H contact at a bonding distance (2.12 Å). In the reference determinant of CCSD(T), ScCl2⁻ is a mixture of spins (⟨S²⟩ is 0.34, against 0.00 for a pure singlet), which makes CCSD(T) less sure.", "ωB97M-V": 1.28, "PBE0-D3(BJ)": 1.4, "r²SCAN-D4": 1.38, "B2GP-PLYP-D3(BJ)": 1.38, "CCSD(T)": 1.48}, {"member": "e⁻ + YEtCl2 → YCl2⁻ + C2H5", "note": "YEtCl2 has 1 further Y–C contact at a bonding distance (2.68 Å) and 1 further Y–H contact at a bonding distance (2.26 Å).", "ωB97M-V": 1.26, "PBE0-D3(BJ)": 1.35, "r²SCAN-D4": 1.44, "B2GP-PLYP-D3(BJ)": 1.19, "CCSD(T)": 1.18}, {"member": "e⁻ + LaEtCl2 → LaCl2⁻ + C2H5", "note": "LaEtCl2 has 1 further La–C contact at a bonding distance (2.87 Å) and 1 further La–H contact at a bonding distance (2.43 Å).", "ωB97M-V": 1.53, "PBE0-D3(BJ)": 1.52, "r²SCAN-D4": 1.31, "B2GP-PLYP-D3(BJ)": 1.39, "CCSD(T)": 1.28}, {"member": "e⁻ + ZrEtCl2 → ZrCl2⁻ + C2H5", "note": "ZrEtCl2 has 1 further Zr–C contact at a bonding distance (2.58 Å) and 1 further Zr–H contact at a bonding distance (2.15 Å).", "ωB97M-V": 1.45, "PBE0-D3(BJ)": 1.67, "r²SCAN-D4": 1.52, "B2GP-PLYP-D3(BJ)": 1.52, "CCSD(T)": 1.45}, {"member": "e⁻ + HfEtCl2 → HfCl2⁻ + C2H5", "ωB97M-V": 1.53, "PBE0-D3(BJ)": 1.66, "r²SCAN-D4": 1.7, "B2GP-PLYP-D3(BJ)": 1.56, "CCSD(T)": 1.48}, {"member": "e⁻ + TaEtCl2 → TaCl2⁻ + C2H5", "note": "The methods disagree on the spin of TaCl2⁻: the singlet is lower in r²SCAN-D4, by up to 0.10 eV. The relaxed TaCl2⁻ is taken as the triplet in every method. The singlet of TaEtCl2 lies too close to its triplet to be sure of its spin.", "ωB97M-V": 1.22, "PBE0-D3(BJ)": 1.47, "r²SCAN-D4": 1.54, "B2GP-PLYP-D3(BJ)": 1.32, "CCSD(T)": 1.2}, {"member": "e⁻ + BEtCl2 → BCl2⁻ + C2H5", "ωB97M-V": 3.04, "PBE0-D3(BJ)": 3.08, "r²SCAN-D4": 2.91, "B2GP-PLYP-D3(BJ)": 3.08, "CCSD(T)": 2.95}, {"member": "e⁻ + AlEtCl2 → AlCl2⁻ + C2H5", "ωB97M-V": 0.99, "PBE0-D3(BJ)": 0.95, "r²SCAN-D4": 0.94, "B2GP-PLYP-D3(BJ)": 1.03, "CCSD(T)": 1.01}, {"member": "e⁻ + GaEtCl2 → GaCl2⁻ + C2H5", "ωB97M-V": -0.09, "PBE0-D3(BJ)": -0.07, "r²SCAN-D4": -0.18, "B2GP-PLYP-D3(BJ)": -0.02, "CCSD(T)": 0.01}, {"member": "e⁻ + InEtCl2 → InCl2⁻ + C2H5", "ωB97M-V": -0.8, "PBE0-D3(BJ)": -0.85, "r²SCAN-D4": -1.0, "B2GP-PLYP-D3(BJ)": -0.89, "CCSD(T)": -0.82}, {"member": "e⁻ + SiEtCl2 → SiCl2⁻ + C2H5", "ωB97M-V": 0.68, "PBE0-D3(BJ)": 0.7, "r²SCAN-D4": 0.61, "B2GP-PLYP-D3(BJ)": 0.74, "CCSD(T)": 0.71}, {"member": "e⁻ + GeEtCl2 → GeCl2⁻ + C2H5", "ωB97M-V": -0.31, "PBE0-D3(BJ)": -0.28, "r²SCAN-D4": -0.4, "B2GP-PLYP-D3(BJ)": -0.25, "CCSD(T)": -0.25}, {"member": "e⁻ + SnEtCl2 → SnCl2⁻ + C2H5", "ωB97M-V": -0.73, "PBE0-D3(BJ)": -0.73, "r²SCAN-D4": -0.84, "B2GP-PLYP-D3(BJ)": -0.75, "CCSD(T)": -0.73}, {"member": "e⁻ + SbEtCl2 → SbCl2⁻ + C2H5", "note": "The methods disagree on the spin of SbCl2⁻: the triplet is lower in PBE0-D3(BJ) and r²SCAN-D4, by up to 0.10 eV. The relaxed SbCl2⁻ is taken as the singlet in every method.", "ωB97M-V": 0.51, "PBE0-D3(BJ)": 0.54, "r²SCAN-D4": 0.43, "B2GP-PLYP-D3(BJ)": 0.55, "CCSD(T)": 0.53}], "agreement": {"margin": 0.05, "all methods": {"on_each_member's_sign": {"agree": 13, "disagree": 0, "too_close_to_tell": 1}, "on_each_pair's_order": {"agree": 79, "disagree": 6, "too_close_to_tell": 6}}, "PBE0-D3(BJ) against ωB97M-V": {"on_each_member's_sign": {"agree": 14, "disagree": 0}, "on_each_pair's_order": {"agree": 84, "disagree": 2, "too_close_to_tell": 5}, "mean_difference": 0.0607, "mean_absolute_difference_as_percent_of_the_mean_size": 6.8, "mean_absolute_difference_in_changes_between_members_as_percent_of_their_mean_size": 8.6}, "r²SCAN-D4 against ωB97M-V": {"on_each_member's_sign": {"agree": 14, "disagree": 0}, "on_each_pair's_order": {"agree": 82, "disagree": 5, "too_close_to_tell": 4}, "mean_difference": -0.0143, "mean_absolute_difference_as_percent_of_the_mean_size": 12.2, "mean_absolute_difference_in_changes_between_members_as_percent_of_their_mean_size": 15.1}, "B2GP-PLYP-D3(BJ) against ωB97M-V": {"on_each_member's_sign": {"agree": 13, "disagree": 0, "too_close_to_tell": 1}, "on_each_pair's_order": {"agree": 85, "disagree": 1, "too_close_to_tell": 5}, "mean_difference": 0.0207, "mean_absolute_difference_as_percent_of_the_mean_size": 6.0, "mean_absolute_difference_in_changes_between_members_as_percent_of_their_mean_size": 6.8}, "CCSD(T) against ωB97M-V": {"on_each_member's_sign": {"agree": 13, "disagree": 0, "too_close_to_tell": 1}, "on_each_pair's_order": {"agree": 83, "disagree": 2, "too_close_to_tell": 6}, "mean_difference": -0.00571, "mean_absolute_difference_as_percent_of_the_mean_size": 6.1, "mean_absolute_difference_in_changes_between_members_as_percent_of_their_mean_size": 9.3}}}]}